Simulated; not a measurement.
{"material": "amorphous Si₅₅Y₃₅Ta₁₀ oxynitride with 10% N", "family": "silicate, aluminate and oxynitride glasses", "design": {"Al": 0, "Mg": 0, "Sr": 0, "La": 0, "Y": 35, "Sc": 0, "Ta": 10, "Ti": 0, "nitrogen": 10}, "nominal_atomic_percent": {"Si": 19.74, "Y": 12.56, "Ta": 3.59, "O": 57.69, "N": 6.41}, "method": "A learned potential (a NEP fitted to r²SCAN) cooled 16 melts of about 399 atoms from 3840 K at 7 K/ps in LAMMPS. Anions were kept from pairing in the melts, and any percentage of N in the name is of the anions. The densities and neighbours are the potential's, at 300 K, over the 16 that stayed amorphous. The mean coordination counts the anions around a cation, which lie within 2.1 Å of Si, 2.6 Å of Ta and 3 Å of Y, or 0.1 Å more for nitrogen. The neighbours are counted in the same way. The rest are means over small cells, which the potential quenched faster. r²SCAN in the DFT code relaxed the atoms without spin, in a cell whose volume the potential had set, and HSE06 was run on the result. A gap lies between a cell's highest filled and lowest empty levels at Γ, so tail and defect states count. The formation energy is from the elements' crystals and O₂ and N₂ molecules, with no correction. The quench is many orders of magnitude faster than any real melt's, and the glass has no hydrogen or pores, so a deposited film may be denser or lighter. This composition may crystallise, unmix or lose nitrogen when it is really melted.", "check_against_measurements": {"summary": "This method's density was compared with 56 measurements on bulk silicate, aluminate and oxynitride glasses, of which 23 were new after the potential's last refit. It was 4% low on average and 11% low at worst, in the only glass with Ta, and a change between two glasses was off by 3.7% (root mean square). Only one glass had Ti, and every one with nitrogen also had Mg, Sr, Sc, Y or La. The number density is the same quantity over the known mean mass, so it has the same errors. No deposited film was compared, and nor was any gap, formation energy or coordination number.", "properties": {"density": {"bar": "met", "least_change_taken_as_resolved": "8%"}, "number density": {"bar": "met", "least_change_taken_as_resolved": "8%"}}}, "density_g_per_cm3": {"mean": 4.029, "standard_error": 0.012}, "atoms_per_nm3": {"mean": 72.8, "standard_error": 0.215}, "mean_coordination": {"mean": 5.046, "standard_error": 0.009}, "formation_energy_ev_per_atom": {"mean": -3.027, "standard_error": 0.005}, "r2scan_gap_ev": {"mean": 3.814, "standard_error": 0.117}, "hse06_gap_ev": {"mean": 4.814, "standard_error": 0.119}, "each_glass_density_g_per_cm3": [3.968, 3.995, 4.032, 4.003, 4.157, 4.013, 4.044, 3.996, 4.068, 4.029, 4.064, 3.994, 4.004, 4.064, 4.057, 3.979], "neighbours": {"Si": {"O": {"number": 3.4, "distance_angstrom": 1.639}, "N": {"number": 0.605, "distance_angstrom": 1.712}}, "Ta": {"O": {"number": 4.603, "distance_angstrom": 2.003}, "N": {"number": 0.86, "distance_angstrom": 1.998}}, "Y": {"O": {"number": 6.067, "distance_angstrom": 2.37}, "N": {"number": 0.494, "distance_angstrom": 2.504}}}, "small_cells": {"asked": 6, "relaxed": 6, "with_hse06": 6, "whose_relaxation_ended_early": 0, "with_crystalline_order": 0}, "run_times": ["a learned potential's quench at 7 K/ps in LAMMPS, 4 melts to a run, 4 runs (398 to 401 atoms): 3,044 to 3,088 s each on 4 vCPUs (Intel Xeon).", "a learned potential's quench of 6 small cells in LAMMPS (81 atoms): 269 s on 4 vCPUs (AMD EPYC).", "r²SCAN relaxation, 6 runs (78 to 81 atoms): 27 to 185 s each on 16 vCPUs (AMD EPYC, Intel Xeon).", "r²SCAN single point, 6 runs (78 to 81 atoms): 11 to 15 s each on 16 vCPUs (Intel Xeon).", "HSE06 single point, 6 runs (78 to 81 atoms): 28 to 38 s each on 16 vCPUs (Intel Xeon)."]}